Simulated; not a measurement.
{"formula": "Tl2TcBr2Cl4", "space_group": "I4/mmm", "property": "magnetocrystalline anisotropy and orbital moments", "method": {"name": "r²SCAN with spin–orbit coupling, in the projected form, by second variation", "program": "dft", "known_error": "On insulators with first-row d³ or high-spin d⁵ ions in our tests, it missed the measured anisotropy by up to 0.35 meV per magnetic atom. On eight of those in the DFT code, second variation missed by up to 0.13 meV, which was half of that crystal's measured value, and gave the wrong sign for one with a tiny anisotropy. r²SCAN has no unique form for spins that can tilt. On 60 random magnets with small cells, in the DFT code but with older PAW data and coarser k-meshes, the spin–orbit part in its multicollinear form, which we trust less, differed from the projected form's by a median of 21%, and had the other sign for 6. In the projected form, second variation came within 10% of self-consistent runs for 56 of the 58 of those that had both."}, "notes": ["With so heavy an element, second variation can be a third off a self-consistent result.", "With 4d and 5d ions we have set three insulators against measurements, whose sizes are uncertain by a factor of two or three. For SrRu₂O₆ and NaOsO₃ r²SCAN gave the measured easy axis, but a smaller size, by up to about five times, or fifteen with canting left out. For (NH₄)₂ReF₆, with rubidium standing in for its ammonium, it gave about twice the size that a powder's susceptibility suggests, and the other sign.", "The anisotropy is for 0 K, and includes the dipolar energy. We haven't tested the orbital moments against measurements.", "The remaining notes are on the crystal's structure and ground state.", "Without a U, the gap in r²SCAN+rVV10 of a compound with moments on an open d shell can be several times too narrow.", "With spin–orbit coupling a gap in r²SCAN+rVV10 is usually too narrow, so it needn't be nearer the real one than the gap without.", "r²SCAN+rVV10 can choose the wrong magnetic order, or give one to a crystal that really has none."], "values": {"anisotropy_constant_MJ_per_m3": -0.53, "anisotropy_energy_meV_per_magnetic_atom": -0.8, "easy_plane_at_right_angles_to": "c", "direction_is_clear_of_the_known_error": true, "orbital_moments_μB": {"spins along c": {"Tc": -0.026, "Cl": 0.005}, "spins along a": {"Tc": 0.008, "Cl": 0.002}}}, "structure": {"cell": {"a": 6.954, "c": 10.037}, "sites": [["Tl", "4d", 0, 0.5, 0.25], ["Tc", "2a", 0, 0, 0], ["Br", "4e", 0, 0, 0.2502], ["Cl", "8h", 0.2392, 0.2392, 0]], "relaxed_in": "r²SCAN+rVV10", "starting_structure": "a calculated one from the Alexandria database"}, "ground_state": {"method": "r²SCAN+rVV10", "program": "dft", "energy_above_hull_meV_per_atom": 2, "magnetic_order": "antiferromagnetic"}, "notes_on_the_results": {"notes": ["In the calculated order, spins are parallel out to 6.95 Å, and opposed in all of the Tc–Tc pairs at 7.03 Å and in none at 9.83 Å. The real crystal's pattern can be another.", "Spin–orbit coupling is added to the collinear state by second variation. In r²SCAN the spin moments within atomic spheres are Tc ±2.03, Cl ±0.05 μB. Without spin–orbit coupling, and on a rough k-mesh, the gap is about 1.9 eV.", "The spins lie in the plane at right angles to c. Along c they cost 0.80 meV per magnetic atom more, so K = −0.53 MJ/m³.", "In meV per magnetic atom, the energy along a less that along c is made of −0.79 from spin–orbit coupling in second variation and −0.01 from the dipolar fields between the atoms (without a sample's shape). Half the change in each element's spin–orbit energy is Tl +0.08, Tc −0.19, Br −0.75, Cl +0.14. That splits what two elements cause together equally between them, and would add up to the first part if second order were exact.", "Orbital moments are means over a site's atoms, projected on orthogonalised (Löwdin) atomic orbitals, in second variation, and positive where parallel to the atom's spin.", "The dipolar part is summed over the spin density of the run without spin–orbit coupling. It leaves out each atom's field on itself, taking an atom to be all the points that lie nearest to it.", "In its projected form, r²SCAN sees the spin density only along the direction that is being tested, so a tilt of the spins away from that direction has no exchange field.", "The finest k-mesh has 192 points, with a smearing of 0.05 eV. The directions are compared by their free energies at that smearing. The PAW data and the cutoff, of 528 eV, are the defaults of the DFT code.", "The remaining notes are on the crystal's structure and ground state.", "The crystal's relaxation began in space group C2/m with 9 atoms in the primitive cell, and ended within 0.03 Å of the higher symmetry of space group I4/mmm."]}, "run_times": {"this_property": ["r²SCAN single point (18 atoms, 24 k-points, spin-polarised): 22 s on 4 vCPUs (Intel Xeon).", "NumPy and SciPy, dipolar sum over the spin density: 18 s on 4 vCPUs (Intel Xeon).", "r²SCAN single point with force-theorem magnetic anisotropy, continued from the converged state, 2 runs (18 atoms, 24 k-points, spin-polarised): 85 s and 3.9 min (192-point k-mesh for the non-self-consistent bands) on 4 vCPUs (Intel Xeon).", "Together these used 24 vCPU-minutes."]}}